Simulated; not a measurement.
{"formula": "Rb3PuO4(OH)2·H2O", "space_group": "P2_1/c", "property": "refractive index and optical absorption", "method": {"name": "r²SCAN by independent particles, moved to HSE06's gap, without excitons, local fields, phonons or spin–orbit coupling", "program": "dft", "known_error": "We have no test on magnets, and in our tests on 54 other crystals with direct gaps over 1.2 eV, it missed the refractive index measured below the gap by 3% on average."}, "notes": ["In a magnet one shift for all transitions is crude, and those within an ion's own shell, which colour many such crystals, are missing. With Pu, spin–orbit coupling could lower the edge by anything from almost nothing to about 1.2 eV, and no value from this spectrum is corrected for that. If p, d or f levels of Pu form a band edge, spin–orbit coupling mixes them, which can brighten a weak or forbidden transition, though not one that parity forbids, and can shrink the spread between polarisations. r²SCAN misplaces the f levels of Pu, so the transitions from or to them are unreliable.", "Spin–orbit coupling, which is left out, splits a partly filled f shell, and may change the gap and this spectrum markedly.", "The onsets share the error of HSE06's gap. We have no test on such magnets, and in our tests on four magnetic dioxides of actinides HSE06 missed the measured gap by 0.3 eV on average.", "Coordinates of k are in the reciprocal axes of the conventional cell.", "The remaining notes are on the crystal's structure and ground state.", "A partly filled 5f shell has several states in r²SCAN, and a calculation can end in one that is up to 0.1 eV per atom above the lowest, with another gap and another ranking of the magnetic orders.", "r²SCAN puts the filled 5f levels of plutonium too high and the empty ones too low, so the real gap may be much wider than r²SCAN's, as it was by 1.5 to 2 eV in our tests of three dioxides.", "With spin–orbit coupling a gap in r²SCAN is usually too narrow, so it needn't be nearer the real one than the gap without.", "r²SCAN can choose the wrong magnetic order, or give one to a crystal that really has none."], "caution": "The crystal's structure or ground state is in some doubt; see the notes after the results.", "structure": {"cell": {"a": 6.419, "b": 11.247, "c": 13.502, "beta": 116.8}, "sites": [["Rb", "4e", 0.0091, 0.2207, 0.2439], ["Rb", "4e", 0.261, 0.6222, 0.0536], ["Rb", "4e", 0.4585, 0.5395, 0.632], ["Pu", "4e", 0.3708, 0.2053, 0.5922], ["O", "4e", 0.0469, 0.1665, 0.0087], ["O", "4e", 0.0609, 0.0189, 0.8621], ["O", "4e", 0.1993, 0.1094, 0.6418], ["O", "4e", 0.2591, 0.1166, 0.4597], ["O", "4e", 0.3136, 0.5738, 0.8234], ["O", "4e", 0.4583, 0.6983, 0.4572], ["O", "4e", 0.4852, 0.2088, 0.2258], ["H", "4e", 0.014, 0.1125, 0.056], ["H", "4e", 0.0611, 0.0775, 0.9185], ["H", "4e", 0.0804, 0.5399, 0.7081], ["H", "4e", 0.299, 0.5135, 0.8711]], "relaxed_in": "r²SCAN", "starting_structure": "a calculated one from the Materials Project"}, "values": {"refractive_index_at_long_wavelengths": 1.74, "electronic_permittivity": 3.04, "refractive_index_at_589_nm": 1.78, "refractive_index_at_589_nm_by_polarisation": {"nearly perpendicular to the bc plane": 1.72, "along b": 1.77, "at 3° from c": 1.85}, "birefringence_at_long_wavelengths": 0.124, "birefringence_at_589_nm": 0.134, "abbe_number": 26, "onset_of_direct_absorption_at_1_per_μm_eV": 4.11, "onset_above_band_gap_eV": 0.38, "onset_of_direct_absorption_at_10_per_μm_eV": 4.22, "direct_absorption_at_589_nm_per_μm": 0, "efficiency_of_an_ideal_solar_cell_0.5_μm_thick_by_direct_absorption_percent": 0.0}, "ground_state": {"method": "r²SCAN", "program": "dft", "energy_above_hull_meV_per_atom": 0, "magnetic_order": "ferromagnetic", "kind_of_order_is_decided_in_this_method": false}, "notes_on_the_results": {"notes": ["Every transition is moved up by 1.48 eV, which makes the least direct gap 3.86 eV, as in HSE06. The band gap in HSE06 is 3.73 eV, and without a phonon or the flip of a spin nothing is absorbed between the two.", "The transition across r²SCAN's least direct gap, at the zone-boundary point k = (0.5, 0, 0), is forbidden or nearly so: its Kane energy 2|p|²/m is under 0.01 eV. The first transition at that point whose mean Kane energy is 1 eV or more lies 0.50 eV higher.", "Some polarisation reaches 1 per μm at 4.03 eV, and at 4.17 eV all of them do, a spread of 0.14 eV. The first polarisation lies perpendicular to the bc plane and the last at 16° from c, 73° apart. In between, the strongest absorption falls back to 0.95 per μm, at 4.07 eV.", "Up to 11 eV, the mean ε₂, smoothed by 0.1 eV, has 6 peaks, of which the lowest in energy and the most prominent are 2.9 at 4.4 eV, 3.4 at 7.4 eV, 2.8 at 8.5 eV and 3.2 at 9.6 eV.", "The remaining notes are on the crystal's structure and ground state.", "The ground state's moments on plutonium are the spins alone, without the orbital moments that spin–orbit coupling brings. The real moments on plutonium, and their order, may be quite different, or they may vanish.", "The magnetic order is undecided, since the lowest states are too close to rank with confidence.", "The ground state's band edges weren't searched for again with spin–orbit coupling, so its gap with that may be too wide."]}, "run_times": {"this_property": ["HSE06 single point with band energies, 2 runs (60 atoms, 8 k-points, bands at 5 k-points, spin-polarised): 14 to 19 min each on 32 vCPUs (AMD EPYC).", "PBEsol+U single point, 2 runs (60 atoms, 4 k-points, spin-polarised): 54 to 84 s each on 4 vCPUs (AMD EPYC).", "PBEsol+U search for the lowest filling of the orbitals (60 atoms, 4 k-points, spin-polarised, light settings): 60 s on 4 vCPUs (AMD EPYC).", "r²SCAN single point with independent-particle optics, 2 runs (60 atoms, 54 k-points, spin-polarised): 3.3 min (1 k-point for the optics, 133 empty bands) and 77 min (231 empty bands, k·p interpolation between the k-points) on 16 vCPUs (AMD EPYC).", "Together these used 39 vCPU-hours."]}}